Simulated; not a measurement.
{"formula": "La2Ir2Cu", "space_group": "C2/c", "property": "Bader charges", "method": {"name": "r²SCAN, with Bader's analysis of the density", "program": "our DFT code", "known_error": "In our tests on over 100 crystals, our DFT code's and VASP's mean charges of an element differed by 0.01 e in the median, and by about 0.3 e at most, in perchlorates, where our DFT code's match a calculation with all the electrons."}, "notes": ["A Bader charge is not an oxidation state: in a salt it's usually smaller, and in an alloy it also counts how the atoms share the space.", "Our own script averages the atoms' charges, and gives any maximum of the density on a bond between two like atoms of a non-metal or metalloid to those atoms.", "Electrons between the atoms, as in an electride, count as an atom's unless the density has a maximum there.", "The values leave out spin–orbit coupling."], "structure": {"cell": {"a": 9.822, "b": 5.578, "c": 8.224, "beta": 107.08}, "sites": [["La", "8f", 0.1475, 0.1486, 0.1499], ["Ir", "8f", 0.1318, 0.3555, 0.5196], ["Cu", "4e", 0, 0.6306, 0.25]], "relaxed_in": "r²SCAN", "starting_structure": "a calculated one from the Alexandria database"}, "values": {"mean_charges_e": {"La": 1.39, "Ir": -1.28, "Cu": -0.23}, "mean_basin_volumes_Å3": {"La": 21.3, "Ir": 24.1, "Cu": 17.0}}, "ground_state": {"method": "r²SCAN", "program": "our DFT code", "energy_above_hull_meV_per_atom": 46, "magnetic_order": "none"}, "notes_on_the_results": {"notes": ["The remaining notes are on the crystal's structure and ground state.", "Another structure of this formula, one from Alexandria in space group Immm, lies 15 meV per atom below the crystal."]}, "run_times": {"this_property": ["Our DFT code, r²SCAN single point with Bader charges (10 atoms, 400 k-points): 24 s on 16 vCPUs (Intel Xeon)."]}}